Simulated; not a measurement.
{"formula": "BaTi10O20", "space_group": "P-1", "property": "surface energy and band edges", "of": {"face": "(1 1 -1)", "termination": "2 O, with 3 O at 0.10 Å and Ti10O10 at 1.46 Å beneath it as cut"}, "method": {"name": "r²SCAN+U (U = 1.4 eV on Ti) on a slab", "program": "dft"}, "notes": ["The cut isn't flat, but goes round some atoms.", "In the slab, the orbitals that have a U started from the crystal's own filling. The free atoms were slightly shaken. The outer ions' other fillings weren't searched, and one may lie lower.", "The slab is bare and stoichiometric. A learned potential (PET-OMat) chose its cut and starting positions, from which r²SCAN+U relaxed it.", "The remaining notes are on the crystal's structure and ground state.", "r²SCAN+U can choose the wrong magnetic order, or give one to a crystal that really has none.", "A U can give moments to a compound with one d electron that really has none, as it does the metal SrVO₃, and VO₂, whose ions really pair."], "caution": "Some of these results are doubtful; see the notes after them.", "structure": {"cell": {"a": 8.441, "b": 10.354, "c": 10.372, "alpha": 88.41, "beta": 68.31, "gamma": 67.2}, "sites": [["Ba", "2i", 0.0015, 0.3004, 0.2927], ["Ti", "2i", 0.1788, 0.2141, 0.6827], ["Ti", "2i", 0.1799, 0.8092, 0.2805], ["Ti", "2i", 0.18, 0.6044, 0.0819], ["Ti", "2i", 0.1893, 0.3984, 0.8898], ["Ti", "2i", 0.1898, 1.0009, 0.4856], ["Ti", "2i", 0.4757, 0.4508, 0.2647], ["Ti", "2i", 0.4762, 0.05, 0.8672], ["Ti", "2i", 0.4819, 0.8449, 0.6637], ["Ti", "2i", 0.4913, 0.6403, 0.457], ["Ti", "2i", 0.4927, 0.2476, 0.0659], ["O", "2i", 0.0407, 0.6123, 0.9684], ["O", "2i", 0.0453, 0.0088, 0.3675], ["O", "2i", 0.0422, 0.4077, 0.7626], ["O", "2i", 0.0465, 0.2023, 0.5625], ["O", "2i", 0.0431, 0.8049, 0.1728], ["O", "2i", 0.2946, 0.4006, 0.0346], ["O", "2i", 0.2957, 0.7992, 0.4228], ["O", "2i", 0.3014, -0.0001, 0.6172], ["O", "2i", 0.3044, 0.191, 0.8107], ["O", "2i", 0.2968, 0.6063, 0.221], ["O", "2i", 0.3515, 0.524, 0.4781], ["O", "2i", 0.3547, 0.3112, 0.2664], ["O", "2i", 0.3603, 0.1189, 0.0639], ["O", "2i", 0.3656, 0.7162, 0.6642], ["O", "2i", 0.3657, 0.9173, 0.8623], ["O", "2i", 0.3647, 0.444, 0.7322], ["O", "2i", 0.3653, 0.0459, 0.3329], ["O", "2i", 0.3711, 0.2434, 0.5314], ["O", "2i", 0.368, 0.6458, 0.9383], ["O", "2i", 0.3736, 0.8437, 0.1349]], "relaxed_in": "r²SCAN+U (U = 1.4 eV on Ti)", "starting_structure": "a calculated one from the Materials Project", "slab": {"atoms": 186, "thickness_A": 15.4, "surface_cell": {"a": 10.52, "b": 14.86, "gamma": 73.7}}}, "values": {"surface_energy_J_per_m2": null, "ionisation_energy_eV": null, "electron_affinity_eV": null}, "ground_state": {"method": "r²SCAN+U", "program": "dft", "energy_above_hull_meV_per_atom": 11, "magnetic_order": "ferromagnetic", "kind_of_order_is_decided_in_this_method": false}, "notes_on_the_results": {"notes": ["The slab, or the cell that it's set against, may not have kept the crystal's state of spins and orbitals. So its figures are unreliable, and none is given as a value.", "The cut breaks 13.3 Ti–O (1.98 to 2.06 Å) and 5.3 Ba–O (2.94 to 3.04 Å) bonds per nm², besides 1.3 Ba–O (3.36 Å) contacts, for the two new faces together.", "The remaining notes are on the crystal's structure and ground state.", "The magnetic order is undecided, since the lowest states are too close to rank with confidence.", "The gap depends on the order: in r²SCAN+U and on the same k-points, another state, with opposed spins and no net moment, has a gap that is 0.08 eV wider."], "on_the_method": {"known_error": "None applies, since it gives no value."}}, "run_times": {"this_property": ["The learned potential PET-OMat, first guess at the structure, which DFT may not use (62 atoms): 13 s on 4 vCPUs (Intel Xeon).", "The learned potential PET-OMat, screening and relaxations of candidate slabs, 8 runs: from 8 s (at most 96 atoms) to 21 min (at most 200 atoms, 12 faces) on 16 vCPUs (AMD EPYC), summing to 39 min.", "r²SCAN+U relaxation in a fixed cell, 7 runs (spin-polarised): from 4.2 min (62 atoms, 48 k-points, 8 steps) to 30 min (124 atoms, 9 k-points, cell with vacuum, 14 steps) on 16 vCPUs, summing to 1.9 h.", "r²SCAN+U relaxation in a fixed cell, 3 runs (186 atoms, 6 k-points, spin-polarised, cell with vacuum): from 12 min (8 steps) to 56 min (13 steps) on 32 vCPUs (Intel Xeon), summing to 1.9 h.", "r²SCAN+U single point, 11 runs (spin-polarised): from 45 s (62 atoms, 42 k-points) to 8.8 min (186 atoms, 12 k-points, cell with vacuum) on 16 vCPUs, summing to 43 min.", "r²SCAN+U single point with band energies, 3 runs (spin-polarised): from 25 s (62 atoms, 12 k-points, bands at 1 k-point) to 37 min (186 atoms, 12 k-points, bands at 17 k-points, cell with vacuum) on 16 vCPUs, summing to 38 min.", "HSE06 single point with band energies (62 atoms, 8 k-points, bands at 2 k-points, spin-polarised): 2.6 min on 32 vCPUs (Intel Xeon).", "HSE06 single point (124 atoms, 4 k-points, spin-polarised, cell with vacuum): 6.4 h on 32 vCPUs (Intel Xeon).", "Together these used 329 vCPU-hours.", "These runs were for 6 cuts of its faces together."]}}